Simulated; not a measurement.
{"formula": "RbLaSe2", "space_group": "R-3m", "property": "band gap under pressure", "method": {"name": "r²SCAN+rVV10, from cells of slightly less and more volume with the shape and atoms relaxed, at 0 K", "program": "dft", "known_error": "In our tests of r²SCAN on nine mostly stiff crystals without moments, the gap's dE/d ln V was on average 1.0 eV from the measured one and its dE/dP 7 meV per GPa, though a soft crystal's error per GPa can be many times that."}, "notes": ["The remaining notes are on the crystal's structure and ground state.", "The gap in r²SCAN+rVV10 is typically 20 to 30% too narrow, by our tests."], "structure": {"cell": {"a": 4.44, "c": 23.639}, "sites": [["Rb", "3a", 0, 0, 0], ["La", "3b", 0, 0, 0.5], ["Se", "6c", 0, 0, 0.235]], "relaxed_in": "r²SCAN+rVV10", "starting_structure": "a measured one from the Crystallography Open Database"}, "values": {"gap_slope_with_pressure_meV_per_GPa": -45.0, "gap_slope_with_log_volume_eV": 1.63, "least_direct_gap_slope_with_log_volume_eV": 2.04, "hydrostatic_bulk_modulus_GPa": 36.1}, "ground_state": {"method": "r²SCAN+rVV10", "program": "dft", "energy_above_hull_meV_per_atom": 0, "band_gap_eV": 2.58, "magnetic_order": "none"}, "notes_on_the_results": {"notes": ["With 2% less and more volume (steps of 0.02 in ln V), and the shape and atoms relaxed, the pressure changes by +0.76 and −0.69 GPa, which is a bulk modulus of 36.1 GPa. Each 1% of volume changes a by 0.29% and c by 0.42%.", "The r²SCAN+rVV10 gap changes by −33 meV when squeezed and by +32 meV when stretched, so dE/d ln V is 1.63 eV and dE/dP is −45.0 meV per GPa.", "The least direct gap changes by −42 meV when squeezed and by +40 meV when stretched, so its dE/d ln V is 2.04 eV and its dE/dP is −56.4 meV per GPa."]}, "run_times": {"this_property": ["r²SCAN+rVV10 relaxation in a fixed cell, 5 runs (4 atoms, 338 k-points): from 10 s (1 step) to 16 s (3 steps) on 4 vCPUs (AMD EPYC), summing to 64 s.", "r²SCAN+rVV10 single point with band energies, 3 runs (4 atoms, bands at 40 k-points): from 8 s to 10 s (both of those: 75 k-points) on 4 vCPUs (AMD EPYC), summing to 26 s.", "Together these used 6.0 vCPU-minutes."]}}